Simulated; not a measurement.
{"formula": "Ca3In2Sb4", "space_group": "Pnnm", "property": "orbital make-up of the electronic states", "method": {"name": "r²SCAN+rVV10, with Löwdin's projections of the states", "program": "our DFT code", "known_error": "In our tests on 61 crystals, our DFT code and VASP agreed within 0.05 eV on a centre and 1 point on a share nine times in ten, but another choice of orbitals often changes a share by 10 to 60% of itself, and typically moves a centre by 0.1 eV, or by 0.3 for an early metal's d and 0.7 for a metal's p."}, "notes": ["Our DFT code projects the states on free atoms' orbitals, made orthogonal by Löwdin's method, and our own script averages over energy, so counts and shares are approximate.", "A shell's centre is the mean energy of the middle 80% of its filled states, over all its element's atoms, and its marks are the means around their 10% and 90% points. Its count includes its share of the bonds, so a formally empty shell has one too.", "Energies are from the valence-band top, and states are counted down to −17 eV. A shell may have gaps between its marks, so its centre is a mean and needn't be a level. Weight in a distant band can pull a mark far out, and the centre too.", "The shares of the highest filled and the lowest empty state are means over any states that are degenerate with them. Those within 0.3 eV can differ, since a flatter band nearby can outweigh that state.", "The rest of the states lies in shells that aren't named, such as most elements' outer s, or in no orbital, as between the atoms. Most metals' empty p shells aren't projected on, so their neighbours' counts and shares take in part of that weight.", "The empty d shell of Ca is projected on for the shares, and not for the counts.", "The d shell of Ca is wide enough to take in part of the neighbours' states, so its weight in the filled states can be too high.", "These states are calculated without spin–orbit coupling, which would split In 5p and Sb 5p, and could mix or swap the make-up of the band edges.", "The remaining notes are on the crystal's structure and ground state.", "The ground state's two gaps alone don't show whether spin–orbit coupling has inverted the bands.", "With spin–orbit coupling a gap in r²SCAN+rVV10 is usually too narrow, unless the bands are inverted, so it needn't be nearer the real one than the gap without."], "caution": "The crystal's structure or ground state is in some doubt; see the notes after the results.", "structure": {"cell": {"a": 6.951, "b": 17.062, "c": 4.649}, "sites": [["Ca", "2a", 0, 0, 0], ["Ca", "4g", 0.2825, 0.1939, 0], ["In", "4g", 0.1443, 0.41, 0], ["Sb", "4g", 0.2207, 0.8251, 0], ["Sb", "4g", 0.2601, 0.5711, 0]], "relaxed_in": "r²SCAN+rVV10", "starting_structure": "a calculated one from the Alexandria database"}, "values": {"filled_shells": {"In 5s": {"electrons_per_atom": 1.1, "centre_eV": -6.47, "lower_mark_eV": -10.3, "upper_mark_eV": -4.2}, "In 5p": {"electrons_per_atom": 1.9, "centre_eV": null, "lower_mark_eV": null, "upper_mark_eV": -1.7}, "Sb 5s": {"electrons_per_atom": 1.7, "centre_eV": -9.3, "lower_mark_eV": -10.4, "upper_mark_eV": -5.7}, "Sb 5p": {"electrons_per_atom": 4.2, "centre_eV": -2.36, "lower_mark_eV": -4.7, "upper_mark_eV": -1.1}}, "shares_within_0.3_eV_of_the_valence_band_top_percent": {"Sb 5p": 84, "Ca 3d": 7, "In 5p": 4, "Sb 5s": 2, "In 5s": 1, "the rest": 2}, "shares_within_0.3_eV_of_the_conduction_band_bottom_percent": {"In 5s": 26, "Sb 5p": 25, "Ca 3d": 20, "In 5p": 9, "Sb 5s": 7, "the rest": 12}, "shares_of_the_highest_filled_state_percent": {"Sb 5p": 91, "In 5p": 5, "Sb 5s": 2, "the rest": 2}, "shares_of_the_lowest_empty_state_percent": {"In 5s": 34, "Sb 5p": 21, "Ca 3d": 12, "Sb 5s": 10, "In 5p": 10, "the rest": 13}}, "ground_state": {"method": "r²SCAN+rVV10", "program": "our DFT code", "energy_above_hull_meV_per_atom": 4, "magnetic_order": "none"}, "notes_on_the_results": {"notes": ["Part of In 5p lies far down, among the s bands, which pull its lower mark down to −9.5 eV, and can pull its centre too, which comes out at −4.39 eV, so neither is given as a value.", "The remaining notes are on the crystal's structure and ground state.", "In r²SCAN+rVV10, a gap as narrow as this crystal's is often half the real one, or less."]}, "run_times": {"this_property": ["Our DFT code, r²SCAN+rVV10 single point with density of states, 2 runs (18 atoms, 105 k-points, 384-point k-mesh for the density of states): 66 to 88 s each on 16 vCPUs (AMD EPYC).", "Of these, the runs added for the analysis of the shells (methods run: r²SCAN+rVV10) used 18 vCPU-minutes.", "Of these, the runs added for the analysis of the band edges (methods run: r²SCAN+rVV10) used 23 vCPU-minutes.", "A calculation may also rest on runs that weren't added for it."]}}